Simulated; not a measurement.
{"formula": "HfTiRh2", "space_group": "Cmcm", "property": "relaxed structure and formation energy", "method": {"name": "r²SCAN", "program": "dft", "known_error": "On alloys and other crystals with few anions or none in our tests, it missed measured formation enthalpies by 0.05 eV per atom and volumes by 1.5% on average. Its competing phases and elements may have used any of our builds. Put on one zero, their energies agreed within 0.13 meV per atom in nine of ten, but about one magnetic run in fifty ended in another state."}, "notes": ["A learned potential took the relaxation's first steps, and DFT finished it. No distortion of lower symmetry was looked for, except any that an order of spins or orbitals brings, so the crystal may be unstable against one.", "The values with spin–orbit coupling rest on a further run, with no atom moved. All the others leave it out.", "The hull is built from a list of measured and predicted phases of these elements, in the same method. Most of those were relaxed by a learned potential and then loosely by DFT, which in a few left the potential's cell as it was.", "In our tests the cohesive energies of 22 transition metals missed by 0.4 eV per atom on average, and a compound carries its elements' errors in proportion.", "The states at the Fermi level are averaged over about 0.1 eV.", "The formation energy is relative to hcp Hf, ω-Ti (lower in r²SCAN than its usual form) and fcc Rh.", "Our list of phases has no other structure of this formula, so none was compared."], "structure": {"cell": {"a": 5.98, "b": 9.607, "c": 4.478}, "sites": [["Hf", "4c", 0, 0.1407, 0.25], ["Ti", "4c", 0, 0.6277, 0.25], ["Rh", "8g", 0.2439, 0.3969, 0.25]], "relaxed_in": "r²SCAN", "before_relaxation": {"source": "a calculated one from the Alexandria database", "space_group": "Cmcm", "cell": {"a": 6.012, "b": 9.573, "c": 4.534}, "sites": [["Hf", "4c", 0, 0.1387, 0.25], ["Ti", "4c", 0, 0.6277, 0.25], ["Rh", "8g", 0.2446, 0.3933, 0.25]]}}, "values": {"formation_energy_eV_per_atom": -0.825, "energy_above_hull_meV_per_atom": 67, "cohesive_energy_eV_per_atom": 6.31, "band_gap_eV": 0.0, "states_at_fermi_level_per_eV_per_atom": 0.76, "unenhanced_sommerfeld_coefficient_mJ_per_K2_per_mol_of_atoms": 1.79, "density_g_per_cm3": 11.16, "volume_Å3_per_atom": 16.08, "magnetic_order": "none", "formation_energy_with_spin_orbit_eV_per_atom": -0.828, "band_gap_with_spin_orbit_eV": 0.0, "states_at_fermi_level_with_spin_orbit_per_eV_per_atom": 0.75, "dimensions_of_bonding": 3, "is_polar": false, "nearest_neighbours_Å": {"Ti–Rh": 2.65, "Hf–Rh": 2.74}, "neighbours": {"Hf": "8 Rh (4 at 2.74, 2 at 2.80 and 2 at 2.86 Å), 4 Ti (2 at 2.99 and 2 at 3.16 Å) and 2 Hf at 3.51 Å", "Ti": "8 Rh (2 at 2.65, 4 at 2.68 and 2 at 3.01 Å), 4 Hf (2 at 2.99 and 2 at 3.16 Å) and 2 Ti at 3.32 Å", "Rh": "4 Ti (1 at 2.65, 2 at 2.68 and 1 at 3.01 Å), 4 Hf (2 at 2.74, 1 at 2.80 and 1 at 2.86 Å) and 4 Rh (1 at 2.92, 2 at 2.99 and 1 at 3.06 Å) [distorted anticuboctahedron]"}, "lowest_mixture_of_other_formulas": [{"formula": "Hf2TiRh3", "space_group": "Immm", "share_of_atoms": 0.75, "formation_energy_eV_per_atom": -0.917, "structure_is_by_analogy": true}, {"formula": "TiRh", "space_group": "Cmcm", "share_of_atoms": 0.25, "formation_energy_eV_per_atom": -0.814, "structure_is_by_analogy": true}], "energy_above_that_mixture_meV_per_atom": 67}, "notes_on_the_results": {"notes": ["No lower state came from starting with parallel or opposed spins."]}, "run_times": {"relaxation_and_ground_state": ["The learned potential PET-MAD, first guess at the structure, which DFT may not use (8 atoms): 16 s on 4 vCPUs (AMD EPYC).", "r²SCAN single point, 8 runs (8 atoms): from 10 s (240 k-points, light settings) to 31 s (240 k-points, spin-polarised, light settings) on 4 vCPUs (Intel Xeon), summing to 2.7 min.", "r²SCAN single point, 4 runs (16 atoms, spin-polarised, light settings): from 10 s (120 k-points) to 27 s (128 k-points) on 16 vCPUs, summing to 74 s.", "r²SCAN relaxation (8 atoms, 288 k-points, 6 steps): 12 s on 16 vCPUs (Intel Xeon).", "r²SCAN single point with band energies (8 atoms, 360 k-points, bands at 283 k-points): 17 s on 16 vCPUs (Intel Xeon).", "r²SCAN single point with density of states (8 atoms, 175 k-points, 1,400-point k-mesh for the density of states): 10 s on 16 vCPUs (Intel Xeon).", "r²SCAN+SOC single point with density of states (8 atoms, 175 k-points, 1,400-point k-mesh for the density of states): 40 s on 16 vCPUs (Intel Xeon).", "Together these used 53 vCPU-minutes."]}}